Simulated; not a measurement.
{"formula": "ZrIrPt2", "space_group": "P4/mmm", "property": "orbital make-up of the electronic states", "method": {"name": "r²SCAN, with Löwdin's projections of the states", "program": "our DFT code", "known_error": "In our tests on 61 crystals, our DFT code and VASP agreed within 0.05 eV on a centre and 1 point on a share nine times in ten, but another choice of orbitals often changes a share by 10 to 60% of itself, and typically moves a centre by 0.1 eV, or by 0.3 for an early metal's d and 0.7 for a metal's p."}, "notes": ["Our DFT code projects the states on free atoms' orbitals, made orthogonal by Löwdin's method, and our own script averages over energy, so counts and shares are approximate.", "A shell's centre is the mean energy of the middle 80% of its filled states, over all its element's atoms, and its marks are the means around their 10% and 90% points. Its count includes its share of the bonds, so a formally empty shell has one too.", "Energies are from the Fermi level, and states are counted down to −12 eV, or −17 for Zr 4d. A shell may have gaps between its marks, so its centre is a mean and needn't be a level. Weight in a distant band can pull a mark far out, and the centre too.", "Densities of states are of both spins, and are converged to about 5%, except beside narrow peaks and in dips. Those at the Fermi level are averaged over about 0.1 eV, so beside a steep edge they take in its tail.", "The rest of the states lies in shells that aren't named, such as most elements' outer s, or in no orbital, as between the atoms. Most metals' empty p shells aren't projected on, so their neighbours' counts and shares take in part of that weight.", "These states are calculated without spin–orbit coupling, which would split Ir 5d and Pt 5d."], "structure": {"cell": {"a": 3.966, "c": 4.054}, "sites": [["Zr", "1a", 0, 0, 0], ["Ir", "1c", 0.5, 0.5, 0], ["Pt", "2e", 0, 0.5, 0.5]], "relaxed_in": "r²SCAN", "starting_structure": "a calculated one from the Alexandria database"}, "values": {"filled_shells": {"Zr 4d": {"electrons_per_atom": 3.0, "centre_eV": -3.65, "lower_mark_eV": -6.3, "upper_mark_eV": -1.0}, "Ir 5d": {"electrons_per_atom": 8.0, "centre_eV": -2.87, "lower_mark_eV": -5.6, "upper_mark_eV": -0.9}, "Pt 5d": {"electrons_per_atom": 8.9, "centre_eV": -3.89, "lower_mark_eV": -5.9, "upper_mark_eV": -1.5}}, "states_at_the_fermi_level_per_eV_per_atom": 0.67, "mean_states_per_eV_per_atom_in_ranges_from_the_fermi_level": {"−1.5 to 0 eV": 0.74, "−0.3 to 0 eV": 0.62, "0 to 0.3 eV": 0.52, "0 to 1.5 eV": 0.23}, "shares_at_the_fermi_level_percent": {"Pt 5d": 54, "Ir 5d": 36, "Zr 4d": 5, "the rest": 6}, "states_at_the_fermi_level_per_eV_per_atom_of_its_element": {"Zr 4d": 0.13, "Ir 5d": 0.95, "Pt 5d": 0.72}}, "ground_state": {"method": "r²SCAN", "program": "our DFT code", "energy_above_hull_meV_per_atom": 29, "magnetic_order": "none"}, "notes_on_the_results": {"notes": ["Within 1.5 eV of the Fermi level the density of states, per eV and atom and averaged over about 0.1 eV, is highest (0.97) at the lower end of that range. Within 1.5 eV of the Fermi level it is lowest (0.050) at +0.95 eV."]}, "run_times": {"this_property": ["Our DFT code, r²SCAN single point with density of states (4 atoms, 9×9×9 k-mesh, 4,624-point k-mesh for the density of states): 21 s on 4 vCPUs (AMD EPYC)."]}}